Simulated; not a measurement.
{"series": "A molecule breaks one of a surface atom's bonds (the proton's relay: none; the surface: α-cristobalite SiO₂(101) with 4.9 single silanols per nm²; the site: 1; the bond: to *O (a back bond); the atom's end groups: F₂(CH₃); the atom's bonds to the solid: 1; the added atom: Si through O)", "what_changes": "the etchant", "about": "These values are gathered from the members' own records, and the series may have further members that aren't given here. A pair of members is compared in the methods that have both. The methods disagree on it if two put it in opposite orders, each by more than any stated margin, and it's otherwise too close to tell if one is within that margin. Signs are counted likewise. A percentage is null where the mean size is within the margin. Agreement between methods doesn't show that they're right.", "quantities": [{"quantity": "the barrier from the lowest earlier minimum on the surface to the saddle, in eV", "methods_and_checks": ["Plane-wave PAW DFT on slabs in VASP 6.6.1, with no zero-point terms. A learned potential proposed the structures, r²SCAN+rVV10 converged them, and any other method is a single point on those. Where 17 saddles from the same search were set against experiments, mostly for small molecules on silicon and metals, r²SCAN+rVV10's energy from the gas was off by 0.38 eV on average (70% of their mean size), and too low in 16. Against seven measured activation energies of eliminations from silanes, halodisilanes and germanes in the gas, r²SCAN+rVV10 with zero-point terms was off by 0.18 eV on average (8%), and missed our mark on the changes between like reactions (0.28 eV off, or about 100% of their mean size). On those molecules ωB97M-V (7%) and CCSD(T) (5%) met our marks. The highest step of one atom's removal didn't predict the measured activation energies of eight whole etches of Si and SiO₂, and missed our mark. Three of those, all by halogens or their atoms, had a stage for which no path to a stable product was found, and the other five were off by 0.8 eV on average (about 80%). These checks, and any counts of repeated searches, are from calculations in our DFT code, another code. The quickest 26 of 28 steps that were searched afresh in both codes had the same sort of outcome, though in one a search found only a part of the path. Their r²SCAN+rVV10 barriers and other energies differed by a mean 0.018 eV (under 2%), and by at most 0.05 eV but for two reaction energies (0.13 and 0.28 eV), whose searches probably found different products. The other 2 weren't compared. RPBE has no dispersion term, so can put a state that dispersion binds, as it does a large adsorbed molecule, far too high. The methods' agreement is therefore also counted without it. A value “on a cluster” is a hybrid's on the slab, corrected to the named method on a cluster that is cut from it, and so isn't independent of that hybrid's."], "members": [{"member": "HCl", "r²SCAN+rVV10": 1.37, "CCSD(T) on a cluster": 1.55, "HSE06-D3(BJ)": 1.39, "rev-vdW-DF2": 1.3, "RPBE": 1.34, "ωB97M-V on a cluster": 1.41}, {"member": "HF", "r²SCAN+rVV10": 1.28, "CCSD(T) on a cluster": 1.48, "HSE06-D3(BJ)": 1.35, "rev-vdW-DF2": 1.22, "RPBE": 1.24, "ωB97M-V on a cluster": 1.36}, {"member": "H₂O", "r²SCAN+rVV10": 1.55, "CCSD(T) on a cluster": 1.74, "HSE06-D3(BJ)": 1.6, "rev-vdW-DF2": 1.45, "RPBE": 1.54, "ωB97M-V on a cluster": 1.65}], "agreement": {"margin": 0.03, "all methods but CCSD(T) on a cluster and RPBE and ωB97M-V on a cluster": {"on_each_member's_sign": {"agree": 3, "disagree": 0}, "on_each_pair's_order": {"agree": 3, "disagree": 0}}, "all methods": {"on_each_member's_sign": {"agree": 3, "disagree": 0}, "on_each_pair's_order": {"agree": 3, "disagree": 0}}, "HSE06-D3(BJ) against r²SCAN+rVV10": {"on_each_member's_sign": {"agree": 3, "disagree": 0}, "on_each_pair's_order": {"agree": 3, "disagree": 0}, "mean_difference": 0.0467, "mean_absolute_difference_as_percent_of_the_mean_size": 3.3, "mean_absolute_difference_in_changes_between_members_as_percent_of_their_mean_size": 18.5}, "rev-vdW-DF2 against r²SCAN+rVV10": {"on_each_member's_sign": {"agree": 3, "disagree": 0}, "on_each_pair's_order": {"agree": 3, "disagree": 0}, "mean_difference": -0.0767, "mean_absolute_difference_as_percent_of_the_mean_size": 5.5, "mean_absolute_difference_in_changes_between_members_as_percent_of_their_mean_size": 14.8}, "CCSD(T) on a cluster against r²SCAN+rVV10": {"on_each_member's_sign": {"agree": 3, "disagree": 0}, "on_each_pair's_order": {"agree": 3, "disagree": 0}, "mean_difference": 0.19, "mean_absolute_difference_as_percent_of_the_mean_size": 13.6, "mean_absolute_difference_in_changes_between_members_as_percent_of_their_mean_size": 7.4}, "RPBE against r²SCAN+rVV10": {"on_each_member's_sign": {"agree": 3, "disagree": 0}, "on_each_pair's_order": {"agree": 3, "disagree": 0}, "mean_difference": -0.0267, "mean_absolute_difference_as_percent_of_the_mean_size": 1.9, "mean_absolute_difference_in_changes_between_members_as_percent_of_their_mean_size": 11.1}, "ωB97M-V on a cluster against r²SCAN+rVV10": {"on_each_member's_sign": {"agree": 3, "disagree": 0}, "on_each_pair's_order": {"agree": 3, "disagree": 0}, "mean_difference": 0.0733, "mean_absolute_difference_as_percent_of_the_mean_size": 5.2, "mean_absolute_difference_in_changes_between_members_as_percent_of_their_mean_size": 22.2}}}, {"quantity": "the largest rise on the whole way from the reactants to the products, any desorption included, in eV", "methods_and_checks": ["Plane-wave PAW DFT on slabs in VASP 6.6.1, with no zero-point terms. A learned potential proposed the structures, r²SCAN+rVV10 converged them, and any other method is a single point on those. Where 17 saddles from the same search were set against experiments, mostly for small molecules on silicon and metals, r²SCAN+rVV10's energy from the gas was off by 0.38 eV on average (70% of their mean size), and too low in 16. Against seven measured activation energies of eliminations from silanes, halodisilanes and germanes in the gas, r²SCAN+rVV10 with zero-point terms was off by 0.18 eV on average (8%), and missed our mark on the changes between like reactions (0.28 eV off, or about 100% of their mean size). On those molecules ωB97M-V (7%) and CCSD(T) (5%) met our marks. The highest step of one atom's removal didn't predict the measured activation energies of eight whole etches of Si and SiO₂, and missed our mark. Three of those, all by halogens or their atoms, had a stage for which no path to a stable product was found, and the other five were off by 0.8 eV on average (about 80%). These checks, and any counts of repeated searches, are from calculations in our DFT code, another code. The quickest 26 of 28 steps that were searched afresh in both codes had the same sort of outcome, though in one a search found only a part of the path. Their r²SCAN+rVV10 barriers and other energies differed by a mean 0.018 eV (under 2%), and by at most 0.05 eV but for two reaction energies (0.13 and 0.28 eV), whose searches probably found different products. The other 2 weren't compared. RPBE has no dispersion term, so can put a state that dispersion binds, as it does a large adsorbed molecule, far too high. The methods' agreement is therefore also counted without it. A value “on a cluster” is a hybrid's on the slab, corrected to the named method on a cluster that is cut from it, and so isn't independent of that hybrid's."], "members": [{"member": "HCl", "r²SCAN+rVV10": 1.37, "CCSD(T) on a cluster": 1.55, "HSE06-D3(BJ)": 1.39, "rev-vdW-DF2": 1.3, "RPBE": 1.34, "ωB97M-V on a cluster": 1.41}, {"member": "HF", "r²SCAN+rVV10": 1.28, "CCSD(T) on a cluster": 1.48, "HSE06-D3(BJ)": 1.35, "rev-vdW-DF2": 1.22, "RPBE": 1.24, "ωB97M-V on a cluster": 1.36}, {"member": "H₂O", "r²SCAN+rVV10": 1.55, "CCSD(T) on a cluster": 1.74, "HSE06-D3(BJ)": 1.6, "rev-vdW-DF2": 1.45, "RPBE": 1.54, "ωB97M-V on a cluster": 1.65}], "agreement": {"margin": 0.03, "all methods but CCSD(T) on a cluster and RPBE and ωB97M-V on a cluster": {"on_each_member's_sign": {"agree": 3, "disagree": 0}, "on_each_pair's_order": {"agree": 3, "disagree": 0}}, "all methods": {"on_each_member's_sign": {"agree": 3, "disagree": 0}, "on_each_pair's_order": {"agree": 3, "disagree": 0}}, "HSE06-D3(BJ) against r²SCAN+rVV10": {"on_each_member's_sign": {"agree": 3, "disagree": 0}, "on_each_pair's_order": {"agree": 3, "disagree": 0}, "mean_difference": 0.0467, "mean_absolute_difference_as_percent_of_the_mean_size": 3.3, "mean_absolute_difference_in_changes_between_members_as_percent_of_their_mean_size": 18.5}, "rev-vdW-DF2 against r²SCAN+rVV10": {"on_each_member's_sign": {"agree": 3, "disagree": 0}, "on_each_pair's_order": {"agree": 3, "disagree": 0}, "mean_difference": -0.0767, "mean_absolute_difference_as_percent_of_the_mean_size": 5.5, "mean_absolute_difference_in_changes_between_members_as_percent_of_their_mean_size": 14.8}, "CCSD(T) on a cluster against r²SCAN+rVV10": {"on_each_member's_sign": {"agree": 3, "disagree": 0}, "on_each_pair's_order": {"agree": 3, "disagree": 0}, "mean_difference": 0.19, "mean_absolute_difference_as_percent_of_the_mean_size": 13.6, "mean_absolute_difference_in_changes_between_members_as_percent_of_their_mean_size": 7.4}, "RPBE against r²SCAN+rVV10": {"on_each_member's_sign": {"agree": 3, "disagree": 0}, "on_each_pair's_order": {"agree": 3, "disagree": 0}, "mean_difference": -0.0267, "mean_absolute_difference_as_percent_of_the_mean_size": 1.9, "mean_absolute_difference_in_changes_between_members_as_percent_of_their_mean_size": 11.1}, "ωB97M-V on a cluster against r²SCAN+rVV10": {"on_each_member's_sign": {"agree": 3, "disagree": 0}, "on_each_pair's_order": {"agree": 3, "disagree": 0}, "mean_difference": 0.0733, "mean_absolute_difference_as_percent_of_the_mean_size": 5.2, "mean_absolute_difference_in_changes_between_members_as_percent_of_their_mean_size": 22.2}}}, {"quantity": "the saddle's energy from the gas, in eV", "methods_and_checks": ["Plane-wave PAW DFT on slabs in VASP 6.6.1, with no zero-point terms. A learned potential proposed the structures, r²SCAN+rVV10 converged them, and any other method is a single point on those. Where 17 saddles from the same search were set against experiments, mostly for small molecules on silicon and metals, r²SCAN+rVV10's energy from the gas was off by 0.38 eV on average (70% of their mean size), and too low in 16. Against seven measured activation energies of eliminations from silanes, halodisilanes and germanes in the gas, r²SCAN+rVV10 with zero-point terms was off by 0.18 eV on average (8%), and missed our mark on the changes between like reactions (0.28 eV off, or about 100% of their mean size). On those molecules ωB97M-V (7%) and CCSD(T) (5%) met our marks. The highest step of one atom's removal didn't predict the measured activation energies of eight whole etches of Si and SiO₂, and missed our mark. Three of those, all by halogens or their atoms, had a stage for which no path to a stable product was found, and the other five were off by 0.8 eV on average (about 80%). These checks, and any counts of repeated searches, are from calculations in our DFT code, another code. The quickest 26 of 28 steps that were searched afresh in both codes had the same sort of outcome, though in one a search found only a part of the path. Their r²SCAN+rVV10 barriers and other energies differed by a mean 0.018 eV (under 2%), and by at most 0.05 eV but for two reaction energies (0.13 and 0.28 eV), whose searches probably found different products. The other 2 weren't compared. RPBE has no dispersion term, so can put a state that dispersion binds, as it does a large adsorbed molecule, far too high. The methods' agreement is therefore also counted without it. A value “on a cluster” is a hybrid's on the slab, corrected to the named method on a cluster that is cut from it, and so isn't independent of that hybrid's."], "members": [{"member": "HCl", "r²SCAN+rVV10": 0.85, "CCSD(T) on a cluster": 1.08, "HSE06-D3(BJ)": 0.9, "rev-vdW-DF2": 0.84, "RPBE": 1.33, "ωB97M-V on a cluster": 0.93}, {"member": "HF", "r²SCAN+rVV10": 0.57, "CCSD(T) on a cluster": 0.86, "HSE06-D3(BJ)": 0.73, "rev-vdW-DF2": 0.6, "RPBE": 1.02, "ωB97M-V on a cluster": 0.73}, {"member": "H₂O", "r²SCAN+rVV10": 0.84, "CCSD(T) on a cluster": 1.1, "HSE06-D3(BJ)": 0.95, "rev-vdW-DF2": 0.81, "RPBE": 1.3, "ωB97M-V on a cluster": 1.0}], "agreement": {"margin": 0.03, "all methods but CCSD(T) on a cluster and RPBE and ωB97M-V on a cluster": {"on_each_member's_sign": {"agree": 3, "disagree": 0}, "on_each_pair's_order": {"agree": 2, "disagree": 0, "too_close_to_tell": 1}}, "all methods": {"on_each_member's_sign": {"agree": 3, "disagree": 0}, "on_each_pair's_order": {"agree": 2, "disagree": 0, "too_close_to_tell": 1}}, "HSE06-D3(BJ) against r²SCAN+rVV10": {"on_each_member's_sign": {"agree": 3, "disagree": 0}, "on_each_pair's_order": {"agree": 2, "disagree": 0, "too_close_to_tell": 1}, "mean_difference": 0.107, "mean_absolute_difference_as_percent_of_the_mean_size": 14.2, "mean_absolute_difference_in_changes_between_members_as_percent_of_their_mean_size": 39.3}, "rev-vdW-DF2 against r²SCAN+rVV10": {"on_each_member's_sign": {"agree": 3, "disagree": 0}, "on_each_pair's_order": {"agree": 2, "disagree": 0, "too_close_to_tell": 1}, "mean_difference": -0.00333, "mean_absolute_difference_as_percent_of_the_mean_size": 3.1, "mean_absolute_difference_in_changes_between_members_as_percent_of_their_mean_size": 21.4}, "CCSD(T) on a cluster against r²SCAN+rVV10": {"on_each_member's_sign": {"agree": 3, "disagree": 0}, "on_each_pair's_order": {"agree": 2, "disagree": 0, "too_close_to_tell": 1}, "mean_difference": 0.26, "mean_absolute_difference_as_percent_of_the_mean_size": 34.5, "mean_absolute_difference_in_changes_between_members_as_percent_of_their_mean_size": 21.4}, "RPBE against r²SCAN+rVV10": {"on_each_member's_sign": {"agree": 3, "disagree": 0}, "on_each_pair's_order": {"agree": 2, "disagree": 0, "too_close_to_tell": 1}, "mean_difference": 0.463, "mean_absolute_difference_as_percent_of_the_mean_size": 61.5, "mean_absolute_difference_in_changes_between_members_as_percent_of_their_mean_size": 10.7}, "ωB97M-V on a cluster against r²SCAN+rVV10": {"on_each_member's_sign": {"agree": 3, "disagree": 0}, "on_each_pair's_order": {"agree": 2, "disagree": 0, "too_close_to_tell": 1}, "mean_difference": 0.133, "mean_absolute_difference_as_percent_of_the_mean_size": 17.7, "mean_absolute_difference_in_changes_between_members_as_percent_of_their_mean_size": 28.6}}}, {"quantity": "the adsorption energy, in eV", "methods_and_checks": ["Plane-wave PAW DFT on slabs in VASP 6.6.1, with no zero-point terms. A learned potential proposed the structures, r²SCAN+rVV10 converged them, and any other method is a single point on those. Where 17 saddles from the same search were set against experiments, mostly for small molecules on silicon and metals, r²SCAN+rVV10's energy from the gas was off by 0.38 eV on average (70% of their mean size), and too low in 16. Against seven measured activation energies of eliminations from silanes, halodisilanes and germanes in the gas, r²SCAN+rVV10 with zero-point terms was off by 0.18 eV on average (8%), and missed our mark on the changes between like reactions (0.28 eV off, or about 100% of their mean size). On those molecules ωB97M-V (7%) and CCSD(T) (5%) met our marks. The highest step of one atom's removal didn't predict the measured activation energies of eight whole etches of Si and SiO₂, and missed our mark. Three of those, all by halogens or their atoms, had a stage for which no path to a stable product was found, and the other five were off by 0.8 eV on average (about 80%). These checks, and any counts of repeated searches, are from calculations in our DFT code, another code. The quickest 26 of 28 steps that were searched afresh in both codes had the same sort of outcome, though in one a search found only a part of the path. Their r²SCAN+rVV10 barriers and other energies differed by a mean 0.018 eV (under 2%), and by at most 0.05 eV but for two reaction energies (0.13 and 0.28 eV), whose searches probably found different products. The other 2 weren't compared. RPBE has no dispersion term, so can put a state that dispersion binds, as it does a large adsorbed molecule, far too high. The methods' agreement is therefore also counted without it. A value “on a cluster” is a hybrid's on the slab, corrected to the named method on a cluster that is cut from it, and so isn't independent of that hybrid's."], "members": [{"member": "HCl", "r²SCAN+rVV10": -0.51, "CCSD(T) on a cluster": -0.48, "HSE06-D3(BJ)": -0.49, "rev-vdW-DF2": -0.46, "RPBE": 0.0, "ωB97M-V on a cluster": -0.48}, {"member": "HF", "r²SCAN+rVV10": -0.71, "CCSD(T) on a cluster": -0.61, "HSE06-D3(BJ)": -0.62, "rev-vdW-DF2": -0.62, "RPBE": -0.22, "ωB97M-V on a cluster": -0.63}, {"member": "H₂O", "r²SCAN+rVV10": -0.71, "CCSD(T) on a cluster": -0.63, "HSE06-D3(BJ)": -0.65, "rev-vdW-DF2": -0.64, "RPBE": -0.24, "ωB97M-V on a cluster": -0.65}], "agreement": {"margin": 0.03, "all methods but CCSD(T) on a cluster and RPBE and ωB97M-V on a cluster": {"on_each_member's_sign": {"agree": 3, "disagree": 0}, "on_each_pair's_order": {"agree": 2, "disagree": 0, "too_close_to_tell": 1}}, "all methods": {"on_each_member's_sign": {"agree": 2, "disagree": 0, "too_close_to_tell": 1}, "on_each_pair's_order": {"agree": 2, "disagree": 0, "too_close_to_tell": 1}}, "HSE06-D3(BJ) against r²SCAN+rVV10": {"on_each_member's_sign": {"agree": 3, "disagree": 0}, "on_each_pair's_order": {"agree": 2, "disagree": 0, "too_close_to_tell": 1}, "mean_difference": 0.0567, "mean_absolute_difference_as_percent_of_the_mean_size": 8.8, "mean_absolute_difference_in_changes_between_members_as_percent_of_their_mean_size": 35.0}, "rev-vdW-DF2 against r²SCAN+rVV10": {"on_each_member's_sign": {"agree": 3, "disagree": 0}, "on_each_pair's_order": {"agree": 2, "disagree": 0, "too_close_to_tell": 1}, "mean_difference": 0.07, "mean_absolute_difference_as_percent_of_the_mean_size": 10.9, "mean_absolute_difference_in_changes_between_members_as_percent_of_their_mean_size": 20.0}, "CCSD(T) on a cluster against r²SCAN+rVV10": {"on_each_member's_sign": {"agree": 3, "disagree": 0}, "on_each_pair's_order": {"agree": 2, "disagree": 0, "too_close_to_tell": 1}, "mean_difference": 0.07, "mean_absolute_difference_as_percent_of_the_mean_size": 10.9, "mean_absolute_difference_in_changes_between_members_as_percent_of_their_mean_size": 35.0}, "RPBE against r²SCAN+rVV10": {"on_each_member's_sign": {"agree": 2, "disagree": 0, "too_close_to_tell": 1}, "on_each_pair's_order": {"agree": 2, "disagree": 0, "too_close_to_tell": 1}, "mean_difference": 0.49, "mean_absolute_difference_as_percent_of_the_mean_size": 76.2, "mean_absolute_difference_in_changes_between_members_as_percent_of_their_mean_size": 20.0}, "ωB97M-V on a cluster against r²SCAN+rVV10": {"on_each_member's_sign": {"agree": 3, "disagree": 0}, "on_each_pair's_order": {"agree": 2, "disagree": 0, "too_close_to_tell": 1}, "mean_difference": 0.0567, "mean_absolute_difference_as_percent_of_the_mean_size": 8.8, "mean_absolute_difference_in_changes_between_members_as_percent_of_their_mean_size": 25.0}}}, {"quantity": "the reaction energy, in eV", "methods_and_checks": ["Plane-wave PAW DFT on slabs in VASP 6.6.1, with no zero-point terms. A learned potential proposed the structures, r²SCAN+rVV10 converged them, and any other method is a single point on those. Where 17 saddles from the same search were set against experiments, mostly for small molecules on silicon and metals, r²SCAN+rVV10's energy from the gas was off by 0.38 eV on average (70% of their mean size), and too low in 16. Against seven measured activation energies of eliminations from silanes, halodisilanes and germanes in the gas, r²SCAN+rVV10 with zero-point terms was off by 0.18 eV on average (8%), and missed our mark on the changes between like reactions (0.28 eV off, or about 100% of their mean size). On those molecules ωB97M-V (7%) and CCSD(T) (5%) met our marks. The highest step of one atom's removal didn't predict the measured activation energies of eight whole etches of Si and SiO₂, and missed our mark. Three of those, all by halogens or their atoms, had a stage for which no path to a stable product was found, and the other five were off by 0.8 eV on average (about 80%). These checks, and any counts of repeated searches, are from calculations in our DFT code, another code. The quickest 26 of 28 steps that were searched afresh in both codes had the same sort of outcome, though in one a search found only a part of the path. Their r²SCAN+rVV10 barriers and other energies differed by a mean 0.018 eV (under 2%), and by at most 0.05 eV but for two reaction energies (0.13 and 0.28 eV), whose searches probably found different products. The other 2 weren't compared. RPBE has no dispersion term, so can put a state that dispersion binds, as it does a large adsorbed molecule, far too high. The methods' agreement is therefore also counted without it. A value “on a cluster” is a hybrid's on the slab, corrected to the named method on a cluster that is cut from it, and so isn't independent of that hybrid's."], "members": [{"member": "HCl", "r²SCAN+rVV10": 0.47, "CCSD(T) on a cluster": 0.62, "HSE06-D3(BJ)": 0.52, "rev-vdW-DF2": 0.42, "RPBE": 0.15, "ωB97M-V on a cluster": 0.56}, {"member": "HF", "r²SCAN+rVV10": -0.08, "CCSD(T) on a cluster": 0.02, "HSE06-D3(BJ)": 0.03, "rev-vdW-DF2": -0.09, "RPBE": -0.35, "ωB97M-V on a cluster": 0.0}, {"member": "H₂O", "r²SCAN+rVV10": 0.33, "CCSD(T) on a cluster": 0.44, "HSE06-D3(BJ)": 0.41, "rev-vdW-DF2": 0.3, "RPBE": 0.08, "ωB97M-V on a cluster": 0.41}], "agreement": {"margin": 0.03, "all methods but CCSD(T) on a cluster and RPBE and ωB97M-V on a cluster": {"on_each_member's_sign": {"agree": 2, "disagree": 0, "too_close_to_tell": 1}, "on_each_pair's_order": {"agree": 3, "disagree": 0}}, "all methods": {"on_each_member's_sign": {"agree": 2, "disagree": 0, "too_close_to_tell": 1}, "on_each_pair's_order": {"agree": 3, "disagree": 0}}, "HSE06-D3(BJ) against r²SCAN+rVV10": {"on_each_member's_sign": {"agree": 2, "disagree": 0, "too_close_to_tell": 1}, "on_each_pair's_order": {"agree": 3, "disagree": 0}, "mean_difference": 0.08, "mean_absolute_difference_as_percent_of_the_mean_size": 27.3, "mean_absolute_difference_in_changes_between_members_as_percent_of_their_mean_size": 10.9}, "rev-vdW-DF2 against r²SCAN+rVV10": {"on_each_member's_sign": {"agree": 3, "disagree": 0}, "on_each_pair's_order": {"agree": 3, "disagree": 0}, "mean_difference": -0.03, "mean_absolute_difference_as_percent_of_the_mean_size": 10.2, "mean_absolute_difference_in_changes_between_members_as_percent_of_their_mean_size": 7.3}, "CCSD(T) on a cluster against r²SCAN+rVV10": {"on_each_member's_sign": {"agree": 2, "disagree": 0, "too_close_to_tell": 1}, "on_each_pair's_order": {"agree": 3, "disagree": 0}, "mean_difference": 0.12, "mean_absolute_difference_as_percent_of_the_mean_size": 40.9, "mean_absolute_difference_in_changes_between_members_as_percent_of_their_mean_size": 9.1}, "RPBE against r²SCAN+rVV10": {"on_each_member's_sign": {"agree": 3, "disagree": 0}, "on_each_pair's_order": {"agree": 3, "disagree": 0}, "mean_difference": -0.28, "mean_absolute_difference_as_percent_of_the_mean_size": 95.5, "mean_absolute_difference_in_changes_between_members_as_percent_of_their_mean_size": 12.7}, "ωB97M-V on a cluster against r²SCAN+rVV10": {"on_each_member's_sign": {"agree": 2, "disagree": 0, "too_close_to_tell": 1}, "on_each_pair's_order": {"agree": 3, "disagree": 0}, "mean_difference": 0.0833, "mean_absolute_difference_as_percent_of_the_mean_size": 28.4, "mean_absolute_difference_in_changes_between_members_as_percent_of_their_mean_size": 1.8}}}]}